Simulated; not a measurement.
{"step": "Si3H8* → SiH3SiH2* + SiH3*", "covered_by": "PF3*, 7 in the cell, or 4.4 a nm²", "face": "IrSi(011)", "about": "Part of a network of reactions for the thermal atomic layer deposition of IrSi on itself. The slab was cut from the crystal at rev-vdW-DF2's lattice (a = 5.556, b = 3.295, c = 6.265 Å), and is 7.4 Å thick, with its lowest 50% of atoms held and Si outermost. In rev-vdW-DF2 it had the lowest surface energy, by only 1 to 3%, of 38 endings of 9 low-index faces that aren't polar, each in its smallest cell, at chemical potentials midway between those of the film's equilibria with its two neighbouring solids. In rev-vdW-DF2's tests of this slab with Cl, CO and an adatom, a finer k-mesh than the energies' moved an energy of adsorption by up to 0.03 eV (1.6%), and more held layers by 0.07 eV (4.1%), where the percentages are of those energies' mean size.", "method": "Plane-wave PAW DFT in our DFT code. rev-vdW-DF2 made the structures and vibrations, from starts that learned potentials proposed, and r²SCAN+rVV10, optB88-vdW and RPBE are single points on those structures. optB88-vdW is close kin to rev-vdW-DF2, so their agreement shows little. RPBE has no dispersion, so it binds large fragments too weakly, to the slab and to each other. A star marks what is adsorbed. Energies are electronic, with no zero-point energy unless they say so. PET-MAD ran with D3 dispersion. The slab is Ir48Si48, with its lowest 48 atoms held, in a cell of 1.57 nm² by 27.5 Å, with a dipole correction. Its k-mesh is 2×2 shifted for structures and 2×2 shifted for energies, which are extrapolated from a Gaussian smearing of 0.2 eV. Each energy had a search for lower electronic states. rev-vdW-DF2's also tested for a magnet, and the other methods have spin only where it found one. In a bond or a structure the slab's atoms are marked (s) and the layer's (l), and z is from the slab's highest atom under the layer alone. Atoms count as bonded within 1.22 times the sum of their covalent radii plus 0.1 Å, and hollows of different stacking aren't told apart. Wavenumbers are with the slab held still, so by the reduced mass the stretch of a bond to one of its atoms is too low, by up to about half where that atom is much the lighter. The layer is held still too, so the stretch of a heavy atom's bond to one of its light atoms can be several times too low. The layer's copies are spectators, and whatever the equation names is added to them. Every structure has that same count, which stay whole on the slab but are arranged anew, and its energy is taken against the layer alone, as its own search arranged it, which needn't be the lowest way. What is added can squeeze the spectators into the rest of a small cell, which can cost more than on a wide face at this coverage. Only a metal atom that is added, bare or in a complex, may bond to spectators, and not if one of its ligands is their like. Any other bond to one counts as another species, and so as another step. Whether such a layer would form, or last at a process's temperature, isn't tested here. Each reactant and product is at its lowest found, in a cell of its own with the whole layer. But Si3H8* was sought by landing the free molecule, so a lower form may lie behind a barrier. A path may pass through such a form, and the values still count from the given one.", "the_layer_alone_in_rev-vdW-DF2": {"copies_by_their_bonds": {"P to 1 Ir": 7}}, "search": "The learned potential PET-MAD began 36 scans and 80 guesses with the bonds half made, tried tops in 48 further arrangements of the spectators, and refined the lowest. DFT tried 1 of its lowest paths, and a lower one may exist. Moves between sites, of the spectators too, are taken to be faster than the step.", "known_errors": ["Against 15 barriers of small molecules on Ru, Rh, Ir and NiAl, derived from measurements (three are those of functionals that match molecular beams, one of them RPBE), the mean absolute error was 0.41 eV (46% of the mean size) in rev-vdW-DF2, 0.50 (55%) in r²SCAN+rVV10, 0.35 (39%) in optB88-vdW and 0.16 (18%) in RPBE. On average rev-vdW-DF2 put the 7 from the gas 0.56 eV (77%) too low, the 5 splittings on the surface 0.29 eV (31%) too low and the 3 recombinations 0.28 eV (22%) too high. In rev-vdW-DF2, 29 differences between them of over 0.2 eV (0.87 on average) were 58% off, and 86% had the right sign. So rev-vdW-DF2 missed our pass mark (0.2 eV and 25%, with differences under 50% off and 85% right in sign). RPBE met it. Trends between faces are barely tested. No measured case had a halogen, a precursor or a large ligand, or was on Mo or a silicide.", "That check is of clean faces. Among spectators only two values were checked, water's binding among O on Ru and CO's barrier to burning among O on Rh (with 0.44 of a layer, against the measured 0.5), and the mean absolute error was 0.18 eV (20% of the mean size) in rev-vdW-DF2, 0.33 (37%) in r²SCAN+rVV10, 0.18 (21%) in optB88-vdW and 0.27 (30%) in RPBE. These are too few for a pass.", "A lower arrangement may exist. A fragment that is no step's reactant has seldom had such a start.", "Of 161 random states and tops on covered faces, a search twice as long from another seed found one lower by over 0.1 eV for 29 (18%), by 1.12 eV at most, and only a higher one for 25. It found one for 1 of the 2 that had none.", "In 14 random cases with no spin in the narrower cells, VASP's r²SCAN+rVV10 gave the saddles' heights over their two ends within 0.008 eV of this program's on average (1.0% of their mean size), and 0.04 eV at worst."], "outcome": "The top is a saddle that was converged on DFT's forces, with a negative curvature along its mode. DFT relaxations from its two sides gave the structures before and after it. Those could stop at 0.05 eV/Å, so either may be a shelf and no true minimum.", "top_above_the_reactants_eV": {"covered": {"rev-vdW-DF2": 1.74, "r²SCAN+rVV10": 1.52, "optB88-vdW": 1.93, "RPBE": 3.09, "range": "1.57 eV, 76% of their mean size (0.41 eV without RPBE)"}}, "top_above_the_free_molecule_eV": {"covered": {"rev-vdW-DF2": 1.34, "r²SCAN+rVV10": 1.09, "optB88-vdW": 1.36, "RPBE": 3.29, "range": "2.20 eV, 124% of their mean size (0.27 eV without RPBE)", "signs": "agree"}}, "top_above_the_products_eV": {"covered": {"rev-vdW-DF2": 2.52, "r²SCAN+rVV10": 2.97, "optB88-vdW": 2.34, "RPBE": 1.82, "range": "1.15 eV, 48% of their mean size (0.63 eV without RPBE)"}}, "reaction_energy_eV": {"covered": {"rev-vdW-DF2": -0.79, "r²SCAN+rVV10": -1.45, "optB88-vdW": -0.4, "RPBE": 1.28, "range": "2.73 eV, 279% of their mean size (1.05 eV without RPBE)", "signs": "differ, but only by RPBE's"}}, "rates": {"about": "By transition-state theory, at kT/h over the highest in free energy of the top and the two sides, with no tunnelling, diffusion or count of equivalent paths. Where two fragments meet, a constant is per site, and is to be multiplied by both coverages. The adsorbate's atoms vibrate harmonically on a rigid slab, with imaginary modes and those under 50 cm⁻¹ raised to that, which understates the entropy of what is loosely bound. They leave out the layer's own vibrations and the entropy of its arrangements.", "°C": [200, 300, 400], "forward": {"rev-vdW-DF2_zero_point_change_to_the_top_eV": 0.0, "rev-vdW-DF2_prefactor_over_the_top_at_300_°C_per_s": "1.9e+10", "log10_rate_constant_per_s": {"rev-vdW-DF2": [-8.2, -5.0, -2.8], "r²SCAN+rVV10": [-5.8, -3.1, -1.1], "optB88-vdW": [-10.3, -6.7, -4.3], "RPBE": [-22.7, -17.0, -12.9], "range": [16.9, 13.9, 11.8], "range_without_RPBE": [4.5, 3.6, 3.2]}}, "backward": {"rev-vdW-DF2_zero_point_change_to_the_top_eV": -0.09, "rev-vdW-DF2_prefactor_over_the_top_at_300_°C_per_s": "2.5e+14", "log10_rate_constant_per_s": {"rev-vdW-DF2": [-11.7, -7.0, -3.7], "r²SCAN+rVV10": [-16.4, -10.9, -7.0], "optB88-vdW": [-9.7, -5.4, -2.3], "RPBE": [-4.2, -0.8, 1.6], "range": [12.2, 10.1, 8.6], "range_without_RPBE": [6.7, 5.5, 4.7]}}, "from_the_gas": {"about": "Of an ideal gas that is trapped at every collision, and then either leaves or takes this step, on 15 sites a nm². It assumes a free way to where the path begins, which may be a ready hole in the layer, so the real chance may be orders of magnitude lower.", "collisions_per_site_and_s_at_10_Pa": [8400.0, 7600.0, 7000.0], "log10_chance_per_collision_if_the_way_in_is_free": {"rev-vdW-DF2": [-21.3, -18.6, -16.7], "r²SCAN+rVV10": [-18.6, -16.4, -14.8], "optB88-vdW": [-21.5, -18.8, -16.8], "RPBE": [-42.1, -35.8, -31.3], "range": [23.5, 19.4, 16.5], "range_without_RPBE": [2.9, 2.4, 2.0]}}}, "in_rev-vdW-DF2": {"apart": {"Si3H8*": "it lies clear of the slab", "SiH3SiH2*": "Si to 2 Ir and 1 Si; H to 1 Si (×2); Si to 1 Ir and 1 Si", "SiH3*": "Si to 2 Ir; H to 1 Ir"}, "along_the_path": {"before": {"eV_against_the_top_on_the_structures_mesh": -1.74, "parting_Si1–Si5_Å": 2.35, "bonded": "it lies clear of the slab"}, "top": {"eV_against_the_top_on_the_structures_mesh": 0.0, "parting_Si1–Si5_Å": 2.55, "bonded": "Si to 1 Si; Si to 1 Ir and 1 Si; H to 1 Si"}, "after": {"eV_against_the_top_on_the_structures_mesh": -1.21, "parting_Si1–Si5_Å": 3.3, "bonded": "Si to 1 Si; Si to 2 Ir and 1 Si; H to 1 Ir; H to 1 Si"}}, "at_the_top": {"bonds_to_the_slab_Å": {"Si1–Si(s)": [2.81], "Si5–Ir(s)": [2.51], "Si5–Si(s)": [2.68], "H7–Si(s)": [1.71]}, "own_bonds_Å": {"Si1–H2": 1.49, "Si1–H3": 1.48, "Si1–H4": 1.49, "Si1–Si5": 2.55, "Si5–H6": 1.52, "Si5–H7": 1.65, "Si5–Si8": 2.47, "Si8–H9": 1.49, "Si8–H10": 1.49, "Si8–H11": 1.49}, "bader_charge_e": 0.16, "bader_charges_e": {"Si1": 1.91, "Si5": 1.21, "Si8": 2.02}, "work_function_eV": {"the_layer_alone": 5.32, "with_it": 5.11}, "wavenumbers_cm-1": "180i 72 100 141 164 174 211 215 230 333 370 410 461 487 492 569 633 633 801 828 897 939 956 987 1211 1421 1954 2150 2159 2179 2200 2202 2224", "to_the_nearest_spectators_Å": ["H7–F(l) 2.33", "H4–F(l) 2.50", "H6–P(l) 2.77"]}}, "notes": ["Si3H8* is bound differently on the clean face (H to 1 Ir), so the two faces' values are of unlike states.", "The clean face's top is no saddle.", "Past the top further bonds part, to give SiH3SiH* + SiH3* + H*, so the path doesn't end at the equation's products.", "Where a top lies below the reactants or the products, the barrier is only the rise to the higher of those.", "In RPBE the reactant lies above the free molecule at this structure, so barriers and rates from that state mean little there."], "doubts": ["Some of these results are doubtful; see the notes after them."], "notes_on_the_results": {"doubts": ["In rev-vdW-DF2 3 of 5 starts of Si3H8* on the clean face didn't stay as they were. The lowest of those became SiH3SiH2SiH2* + H*, 0.68 eV below the given state, which may be short-lived.", "On PET-MAD 49 of 112 starts of Si3H8* on the clean face broke up, so it may split as it lands. Its state is only the lowest that stayed whole.", "SiH3SiH2*, with the layer, moves an atom of the slab by about 0.85 Å, so it doesn't simply lie on the face as that was cut.", "In rev-vdW-DF2 1 of 5 starts of SiH3* didn't stay as they were. The lowest of those became SiH2* + H*, 0.03 eV above the given state, which may be short-lived.", "In rev-vdW-DF2 2 of 5 starts of SiH3* on the clean face didn't stay as they were. The lowest of those became SiH2* + H*, 0.30 eV below the given state, which may be short-lived."]}, "run_times": ["a search for a fragment's layers with the learned potential PET-MAD (144 atoms): 4,819 s on 16 vCPUs (AMD EPYC).", "anneals by molecular dynamics, and relaxations with a learned potential, and not DFT (124 atoms): 102 s on one shared H100.", "relaxations with a learned potential, and not DFT (124 atoms): 2 s on one shared H100.", "rev-vdW-DF2 relaxation of a slab in our DFT code, 5 runs (124 atoms): 164 to 393 s each on 16 vCPUs (AMD EPYC, Intel Xeon).", "rev-vdW-DF2 single point on a slab in our DFT code, with a search for lower electronic states, 4 runs (124 to 135 atoms): 40 to 1,029 s each on 16 vCPUs (AMD EPYC, Intel Xeon).", "a search for a fragment's poses with the learned potential PET-MAD (107 atoms): 722 s on 16 vCPUs (AMD EPYC).", "a search for a step's saddles with the learned potential PET-MAD, 2 runs (107 to 135 atoms): 3,274 to 7,302 s each on 16 vCPUs (AMD EPYC, Intel Xeon).", "a search for a fragment's poses among spectators with the learned potential PET-MAD (135 atoms): 664 s on 16 vCPUs (Intel Xeon).", "rev-vdW-DF2 search for a saddle and its ends in our DFT code, with the learned potential PET-MAD choosing the steps (135 atoms): 1,459 s on 16 vCPUs (AMD EPYC).", "r²SCAN+rVV10 single point on a slab in our DFT code, with a search for lower electronic states, 2 runs (124 to 135 atoms): 275 to 326 s each on 16 vCPUs (Intel Xeon).", "optB88-vdW single point on a slab in our DFT code, with a search for lower electronic states, 2 runs (124 to 135 atoms): 51 to 117 s each on 16 vCPUs (AMD EPYC, Intel Xeon).", "RPBE single point on a slab in our DFT code, with a search for lower electronic states, 2 runs (124 to 135 atoms): 89 to 127 s each on 16 vCPUs (Intel Xeon).", "rev-vdW-DF2 force constants of an adsorbate by finite differences in our DFT code, 2 runs (135 atoms): 704 to 2,510 s each on 16 vCPUs (AMD EPYC, Intel Xeon)."]}